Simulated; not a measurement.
{"formula": "TaNb2Te6", "space_group": "C2/m", "property": "orbital make-up of the electronic states", "method": {"name": "r²SCAN+rVV10, with Löwdin's projections of the states", "program": "our DFT code", "known_error": "In our tests on 61 crystals, our DFT code and VASP agreed within 0.05 eV on a centre and 1 point on a share nine times in ten, but another choice of orbitals often changes a share by 10 to 60% of itself, and typically moves a centre by 0.1 eV, or by 0.3 for an early metal's d and 0.7 for a metal's p."}, "notes": ["Our DFT code projects the states on free atoms' orbitals, made orthogonal by Löwdin's method, and our own script averages over energy, so counts and shares are approximate.", "A shell's centre is the mean energy of the middle 80% of its filled states, over all its element's atoms, and its marks are the means around their 10% and 90% points. Its count includes its share of the bonds, so a formally empty shell has one too.", "Energies are from the Fermi level, and states are counted down to −17 eV. A shell may have gaps between its marks, so its centre is a mean and needn't be a level. Weight in a distant band can pull a mark far out, and the centre too.", "Densities of states are of both spins, and are converged to about 5%, except beside narrow peaks and in dips. Those at the Fermi level are averaged over about 0.1 eV, so beside a steep edge they take in its tail.", "The rest of the states lies in shells that aren't named, such as most elements' outer s, or in no orbital, as between the atoms. Most metals' empty p shells aren't projected on, so their neighbours' counts and shares take in part of that weight.", "These states are calculated without spin–orbit coupling, which would split Ta 5d and Te 5p.", "The remaining notes are on the crystal's structure and ground state.", "The crystal lies 28 meV per atom above another structure of this formula, one built by analogy with a form of MnNb₂Te₆, in space group Cm."], "structure": {"cell": {"a": 15.104, "b": 3.692, "c": 9.48, "beta": 112.24}, "sites": [["Ta", "2a", 0, 0, 0], ["Nb", "4i", 0.3213, 0, 0.6439], ["Te", "4i", 0.0276, 0, 0.3081], ["Te", "4i", 0.3158, 0, 0.3507], ["Te", "4i", 0.3562, 0, 0.9663]], "relaxed_in": "r²SCAN+rVV10", "starting_structure": "a calculated one from the Alexandria database"}, "values": {"filled_shells": {"Ta 5d": {"electrons_per_atom": 4.0, "centre_eV": -2.98, "lower_mark_eV": null, "upper_mark_eV": -0.7}, "Nb 4d": {"electrons_per_atom": 4.3, "centre_eV": -2.41, "lower_mark_eV": null, "upper_mark_eV": -0.3}, "Te 5s": {"electrons_per_atom": 1.8, "centre_eV": -11.45, "lower_mark_eV": -12.3, "upper_mark_eV": -7.5}, "Te 5p": {"electrons_per_atom": 4.2, "centre_eV": -3.12, "lower_mark_eV": -5.1, "upper_mark_eV": -1.1}}, "states_at_the_fermi_level_per_eV_per_atom": 0.5, "mean_states_per_eV_per_atom_in_ranges_from_the_fermi_level": {"−1.5 to 0 eV": 0.54, "−0.3 to 0 eV": 0.64, "0 to 0.3 eV": 0.45, "0 to 1.5 eV": 0.55}, "shares_at_the_fermi_level_percent": {"Nb 4d": 54, "Te 5p": 30, "Ta 5d": 12, "Te 5s": 1, "the rest": 3}, "states_at_the_fermi_level_per_eV_per_atom_of_its_element": {"Ta 5d": 0.56, "Nb 4d": 1.22, "Te 5s": 0.011, "Te 5p": 0.22}}, "ground_state": {"method": "r²SCAN+rVV10", "program": "our DFT code", "energy_above_hull_meV_per_atom": 28, "magnetic_order": "none"}, "notes_on_the_results": {"notes": ["Part of Ta 5d lies far down, among the s bands, which pull its lower mark down to −7.5 eV, so that isn't given as a value.", "Part of Nb 4d lies far down, among the s bands, which pull its lower mark down to −6.8 eV, so that isn't given as a value.", "Within 1.5 eV of the Fermi level the density of states, per eV and atom and averaged over about 0.1 eV, is highest (0.79) at +1.45 eV. Within 1.5 eV of the Fermi level it is lowest (0.21) at +0.50 eV."]}, "run_times": {"this_property": ["Our DFT code, r²SCAN+rVV10 single point with density of states (9 atoms, 400 k-points, 2,592-point k-mesh for the density of states): 47 s on 16 vCPUs (AMD EPYC)."]}}